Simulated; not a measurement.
{"formula": "Cu6Au5Sb", "space_group": "Immm", "property": "Mössbauer parameters", "of": {"nucleus": "197Au"}, "method": {"name": "r²SCAN", "program": "dft", "known_error": "Those of linear gold(I) were 11 to 38% too small, and those of square-planar gold(III) up to 1.9 mm/s off, most of all where the measured one is near zero."}, "notes": ["Spin–orbit coupling is left out, which can move the gradients at and beside Au and Sb. In our tests it moved some heavy elements' by next to nothing, and Bi's in Bi₂Se₃ by over half."], "caution": "Some of these results are doubtful; see the notes after them.", "values": {"sites": {"Au1": {"isomer_shift_mm_per_s": null, "quadrupole_splitting_mm_per_s": 1.34, "Vzz_1e21_V_per_m2": 12.5, "asymmetry": 0.22, "Vzz_axis": "along b"}, "Au2": {"isomer_shift_mm_per_s": null, "quadrupole_splitting_mm_per_s": 0.67, "Vzz_1e21_V_per_m2": 6.35, "asymmetry": 0.01, "Vzz_axis": "along b"}, "Au3": {"isomer_shift_mm_per_s": null, "quadrupole_splitting_mm_per_s": null}}}, "structure": {"cell": {"a": 4.15, "b": 6.975, "c": 12.456}, "sites": [["Cu", "4g", 0, 0.2422, 0], ["Cu", "8l", 0, 0.2533, 0.331], ["Au", "2b", 0, 0.5, 0.5], ["Au", "4i", 0, 0, 0.1661], ["Au", "4j", 0.5, 0, 0.3302], ["Sb", "2c", 0.5, 0.5, 0]], "relaxed_in": "r²SCAN", "starting_structure": "a calculated one from the Alexandria database"}, "ground_state": {"method": "r²SCAN", "program": "dft", "energy_above_hull_meV_per_atom": 50, "magnetic_order": "none"}, "notes_on_the_results": {"notes": ["The parameters are for atoms at rest. Velocities are for the γ ray of 77.3 keV. The splitting has the sign of eQVzz, for the ground level's tabulated quadrupole moment Q of +547 mb (Stone, IAEA, INDC(NDS)-0833, 2021). A site's number counts its element's sites in the structure's order.", "At Au1 the isomer shift comes out as +1.56 mm/s.", "At Au2 the isomer shift comes out as +1.22 mm/s.", "At Au2, a coarser mesh of k-points changes the quadrupole splitting by 0.04 mm/s.", "At Au3 the isomer shift comes out as +1.52 mm/s.", "At Au3 the calculation gives a quadrupole splitting of +0.02 mm/s, from Vzz = +0.167 along b and η = 0.38 (a coarser mesh of k-points changes it by 0.04 mm/s), with Vzz in 10²¹ V/m². The mesh changes the quadrupole splitting by more than its size, so it isn't given as a value.", "By Löwdin's projections in the DFT code, Au1's d orbitals hold 9.77 electrons, and dxy + dx²−y² − (dxz + dyz)/2 − dz² is −0.01, with z along the axis of Vzz; Au2's d orbitals hold 9.77 electrons, and dxy + dx²−y² − (dxz + dyz)/2 − dz² is −0.01, with z along the axis of Vzz; Au3's d orbitals hold 9.74 electrons, and dxy + dx²−y² − (dxz + dyz)/2 − dz² is −0.02, with z along the axis of Vzz. These counts move charge from anions to cations, so they compare only between sites with like neighbours, and to about 0.03 electron. A positive imbalance makes Vzz more positive, but uneven p orbitals, which aren't counted, often outweigh it.", "The isomer shift is against a source in Pt, from the density at the nucleus by a straight line that is fitted to the measured shifts of 12 sites. It misses those by nearly a fifth of their range, so the shift isn't given as a value."]}, "run_times": {"this_property": ["r²SCAN single point with electric field gradients (12 atoms, 1,080 k-points): 2.8 min on 4 vCPUs (Intel Xeon).", "r²SCAN single point with electric field gradients on a coarser k-mesh as a check (12 atoms, 480 k-points): 90 s on 4 vCPUs (Intel Xeon).", "r²SCAN single point (12 atoms, 480 k-points): 94 s on 4 vCPUs (Intel Xeon).", "Together these used 24 vCPU-minutes."]}}